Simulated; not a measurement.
{"formula": "Na5WO4N", "space_group": "Cmc2_1", "property": "Seebeck coefficient against doping and temperature", "of": {"carriers": "holes"}, "method": {"name": "Boltzmann equation at a constant relaxation time, on r²SCAN's bands with spin–orbit coupling", "program": "The DFT code and BoltzTraP2 26.3.1", "known_error": "In our only tests with gaps over 1 eV in r²SCAN, on three oxides and TiCoSb, whose gaps reach 2.2 eV, it fell short of all 14 measured coefficients, typically by a third. Our checks add no k-points between the lines that a note describes, so a value can occasionally be off by several times what they show, above all where many bands cross near an edge, as in a supercell."}, "notes": ["Each mass is that of one parabolic band with as many holes and the same conductivity or Seebeck coefficient.", "The values without an axis are for grains of all orientations side by side.", "While one sign of carrier conducts, the coefficient depends on how the relaxation time changes with energy, and not on its length. The second set of values has scattering in proportion to the density of states, which in doped crystals missed measurements by more, nearly always falling short, and sometimes had the wrong sign.", "Doping only moves the Fermi level in the static crystal's bands, which is crude at 10²¹ per cm³. Phonon drag and polarons are left out, and whether the crystal can be so doped or so heated isn't calculated.", "The remaining notes are on the crystal's structure and ground state.", "In a wide-gap oxide of Ti, V, Nb, Ta, Mo or W, the gap in r²SCAN is typically 0 to 15% below the measured edge of absorption, by our tests."], "caution": "Some of these results are doubtful; see the notes after them.", "structure": {"cell": {"a": 9.808, "b": 5.758, "c": 10.557}, "sites": [["Na", "4a", 0, 0.0878, 0], ["Na", "8b", 0.1848, 0.1511, 0.2308], ["Na", "8b", 0.1919, 0.4816, 0.4799], ["W", "4a", 0, 0.2906, 0.7156], ["O", "8b", 0.1354, 0.2221, 0.8459], ["O", "8b", 0.1366, 0.1691, 0.6012], ["N", "4a", 0, 0.4057, 0.1859]], "relaxed_in": "r²SCAN", "starting_structure": "a calculated one from the Materials Project"}, "values": {"net_doping_per_cm3": [1e+18, 1e+19, 1e+20, 1e+21], "seebeck_coefficient_microvolt_per_K": {"300 K": [795, 596, 398, 204], "600 K": [880, 681, 483, 287], "900 K": [922, 724, 526, 328]}, "seebeck_coefficient_with_scattering_by_density_of_states_microvolt_per_K": {"300 K": [751, 552, 354, 163], "600 K": [872, 673, 476, 284], "900 K": [951, 752, 554, 360]}, "seebeck_coefficient_by_axis_microvolt_per_K": {"a": {"300 K": [792, 594, 395, 200], "600 K": [866, 668, 470, 273], "900 K": [906, 707, 509, 311]}, "b": {"300 K": [806, 608, 411, 224], "600 K": [947, 749, 551, 357], "900 K": [983, 784, 586, 388]}, "c": {"300 K": [795, 596, 398, 202], "600 K": [null, null, null, null], "900 K": [null, null, null, null]}}, "conductivity_over_relaxation_time_1e18_per_ohm_m_s": {"300 K": [0.002, 0.02, 0.19, 1.7], "600 K": [0.0011, 0.011, 0.11, 1.1], "900 K": [0.00093, 0.0093, 0.092, 0.9]}, "conductivity_over_relaxation_time_by_axis_1e18_per_ohm_m_s": {"a": {"300 K": [0.003, 0.03, 0.3, 2.7], "600 K": [0.0016, 0.016, 0.16, 1.6], "900 K": [0.0012, 0.012, 0.12, 1.2]}, "b": {"300 K": [0.00077, 0.0077, 0.076, 0.68], "600 K": [0.00063, 0.0063, 0.063, 0.62], "900 K": [0.0007, 0.007, 0.07, 0.71]}, "c": {"300 K": [0.0021, 0.021, 0.21, 1.9], "600 K": [null, null, null, null], "900 K": [null, null, null, null]}}, "fermi_level_below_the_valence_band_top_eV": {"300 K": [-0.19, -0.13, -0.07, -0.01], "600 K": [-0.44, -0.32, -0.2, -0.07], "900 K": [-0.69, -0.52, -0.34, -0.15]}, "conductivity_mass_in_electron_masses": {"300 K": [14, 14, 15, 16], "600 K": [25, 25, 25, 26], "900 K": [30, 30, 30, 31]}, "seebeck_mass_in_electron_masses": {"300 K": [10, 10, 10, 9.9], "600 K": [9.9, 9.9, 9.9, 9.9], "900 K": [9.2, 9.2, 9.2, 9.2]}, "highest_power_factor_over_relaxation_time_1e10_W_per_m_K2_s": {"300 K": 7.2, "600 K": 8.9, "900 K": 9.8}, "doping_at_that_power_factor_per_cm3": {"300 K": 1e+21, "600 K": 1e+21, "900 K": 1e+21}, "seebeck_coefficient_at_that_power_factor_microvolt_per_K": {"300 K": 204, "600 K": 287, "900 K": 328}, "gap_of_these_bands_eV": 3.71}, "ground_state": {"method": "r²SCAN", "program": "dft", "energy_above_hull_meV_per_atom": 0, "magnetic_order": "none"}, "notes_on_the_results": {"notes": ["The holes are so heavy that they may hop rather than move in bands, which the calculation assumes.", "The bands have a gap of 3.71 eV, against a gap of 3.72 eV without spin–orbit coupling.", "Within 0.3 eV of their top, the valence bands have maxima at Γ (one valley), at a point near k = (0.01, 0.63, 0) (2 valleys), at a point near k = (0, 0.64, 0.5) (2 valleys, in one spin–orbit branch, 0.05 eV lower), at a point near k = (0.01, 0.6, 0.5) (one valley, in one spin–orbit branch, 0.05 eV lower) and further off at other points. Here k is in the reciprocal axes of the conventional cell. Valleys with a barrier of under 15 meV between them count as one. Where the coupling parts the spins, a valley that is named for a point may lie beside it. Where two bands cross, the interpolation can make the crossing look like a valley.", "The sums count the calculated bands' states within 1.2 eV of the band edges, with BoltzTraP2's limit on the Fermi function's argument (fd._FD_XMAX) set to 60. For the second set, our script finds the mean squared velocity at each energy in bins of 0.005 meV, on up to eight randomly shifted k-meshes.", "BoltzTraP2 interpolated the bands from 238 k-points that symmetry leaves distinct, and misses further points near the edges by about 1 meV. The crystal's lattice planes lie up to 10.6 Å apart, so each k-point near a band edge was put on a line of 12 across the zone, at right angles to those planes. As a check, the sums were repeated with lines of half as many, and with a Fourier series that is smoother from one line to the next, each time with other random shifts. That changes the given tables of Seebeck coefficients and conductivities by 5% or less, with a coefficient's size taken as at least 86 μV/K and at most 500. Any that it changes by over 5%, or doesn't give, is null, as is an axis's coefficient wherever its conductivity is. So is any mass or power factor that rests on one, or itself changes by over 10%, or whose best doping isn't settled.", "The highest power factor is sought among the dopings of 10¹⁷ to 10²¹ per cm³ that give the coefficient the carriers' own sign, and leave the Fermi level within 0.5 eV of the gap. At 300, 600 and 900 K it is still rising at one of those limits."]}, "run_times": {"this_property": ["r²SCAN+SOC single point with band energies, 2 runs (22 atoms, 32 k-points): 33 s (bands at 32 k-points) and 86 s (bands at 76 k-points) on 16 vCPUs (Intel Xeon).", "r²SCAN+SOC single point with band energies (22 atoms, 32 k-points, bands at 168 k-points): 2.0 min on 16 vCPUs (Intel Xeon).", "BoltzTraP2, band interpolation and Boltzmann transport, 3 runs (22 atoms, 36 bands): from 26 s (127 irreducible k-points) to 35 s (238 irreducible k-points) on 4 vCPUs (AMD EPYC), summing to 95 s.", "BoltzTraP2, band interpolation and search for valleys (22 atoms, 36 bands, 76 irreducible k-points): 2 s on 4 vCPUs (AMD EPYC).", "Together these used 70 vCPU-minutes."]}}